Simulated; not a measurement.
{"series": "The residual resistivity of NbSi2 (C40) with defects, about 6 for each 100 of all the crystal's sites", "what_changes": "the defect", "about": "These values are gathered from the members' own records, and the series may have further members that aren't given here. A pair of members is compared in the methods that have both. The methods disagree on it if two put it in opposite orders, each by more than any stated margin, and it's otherwise too close to tell if one is within that margin. Signs are counted likewise. A percentage is null where the mean size is within the margin. Agreement between methods doesn't show that they're right.", "quantities": [{"quantity": "the residual resistivity, in µΩ·cm", "methods_and_checks": [{"for": ["Nb on sites of Si", "Si on sites of Nb", "vacancies on sites of Nb", "vacancies on sites of Si"], "about": "The Kubo–Greenwood formula on plane-wave DFT in VASP, with our own extrapolation from an added scattering rate η to none, in three random supercells of about 200 sites, with their atoms at rest after relaxations by a learned potential and then PBEsol. The cells' scatter leaves a value unsure by several per cent or more, in all the methods alike, so close members' order is unsure. We didn't calculate whether a crystal would hold so much disorder. We compared about 680 of our results with about 3 defects for each 100 sites, in PBEsol, with the dilute limit by another method and program, which they needn't match exactly. In hosts with ample carriers, about 530 defects with no spin gave a median of 0.99 times that limit, with four fifths between 0.78 and 1.22 times, and all between 0.3 and 2.5. Another 70 weak scatterers, whose limit is under 5 µΩ·cm, gave 0.8 to 2.3 times, and 34 that were run with spin 0.2 to 1.9. In semimetals and other hosts with few carriers, 46 gave 0.1 to 3.3 times. That leaves out the cases that we call unresolved and ten whose guests lay in another place, and no larger amount was compared. The functionals share these errors, so their spread is no bound on them. This method narrowly passed its lab check on crystals. r²SCAN (or PBEsol, for three with moments) was off by a factor of 1.32 on average, where our limit for passing is 1.35, against the measured residual resistivities of 21 crystals with 2 to 26% of vacancies or solutes. It gave 0.6 to 1.3 times the measured value, but 3.5 times for one nitride whose perfect crystal is unstable. It put in the right order all ten pairs that differ only in amount, and whose measured values differ by over 20%. None had interstitials or exchanged atoms, and none was of NiAl, TiN, Ru, Mo, Rh or Ir."}, {"for": ["O between the sites"], "about": "The Kubo–Greenwood formula on plane-wave DFT in VASP, with our own extrapolation from an added scattering rate η to none, in three random supercells of about 200 sites, with their atoms at rest after relaxations by a learned potential and then PBEsol. That potential alone chose the place between the sites. The cells' scatter leaves a value unsure by several per cent or more, in all the methods alike, so close members' order is unsure. We didn't calculate whether a crystal would hold so much disorder. We compared about 680 of our results with about 3 defects for each 100 sites, in PBEsol, with the dilute limit by another method and program, which they needn't match exactly. In hosts with ample carriers, about 530 defects with no spin gave a median of 0.99 times that limit, with four fifths between 0.78 and 1.22 times, and all between 0.3 and 2.5. Another 70 weak scatterers, whose limit is under 5 µΩ·cm, gave 0.8 to 2.3 times, and 34 that were run with spin 0.2 to 1.9. In semimetals and other hosts with few carriers, 46 gave 0.1 to 3.3 times. That leaves out the cases that we call unresolved and ten whose guests lay in another place, and no larger amount was compared. The functionals share these errors, so their spread is no bound on them. This method narrowly passed its lab check on crystals. r²SCAN (or PBEsol, for three with moments) was off by a factor of 1.32 on average, where our limit for passing is 1.35, against the measured residual resistivities of 21 crystals with 2 to 26% of vacancies or solutes. It gave 0.6 to 1.3 times the measured value, but 3.5 times for one nitride whose perfect crystal is unstable. It put in the right order all ten pairs that differ only in amount, and whose measured values differ by over 20%. None had interstitials or exchanged atoms, and none was of NiAl, TiN, Ru, Mo, Rh or Ir."}], "members": [{"member": "Nb on sites of Si", "r²SCAN": 185.0, "PBEsol": 181.0, "LDA": 181.0}, {"member": "O between the sites", "r²SCAN": 207.0, "PBEsol": 199.0, "LDA": 201.0}, {"member": "Si on sites of Nb", "note": "In the relaxation up to 15 of a cell's atoms on sites moved by over 0.6 Å, so many of its defects may have changed their form, and the name says only how they began.", "r²SCAN": 196.0, "PBEsol": 188.0, "LDA": 188.0}, {"member": "vacancies on sites of Nb", "r²SCAN": 205.0, "PBEsol": 204.0, "LDA": 205.0}, {"member": "vacancies on sites of Si", "r²SCAN": 178.0, "PBEsol": 174.0, "LDA": 174.0}], "agreement": {"margin": 2.0, "all methods": {"on_each_member's_sign": {"agree": 5, "disagree": 0}, "on_each_pair's_order": {"agree": 9, "disagree": 0, "too_close_to_tell": 1}}, "PBEsol against r²SCAN": {"on_each_member's_sign": {"agree": 5, "disagree": 0}, "on_each_pair's_order": {"agree": 9, "disagree": 0, "too_close_to_tell": 1}, "mean_difference": -5.0, "mean_absolute_difference_as_percent_of_the_mean_size": 2.6, "mean_absolute_difference_in_changes_between_members_as_percent_of_their_mean_size": 23.1}, "LDA against r²SCAN": {"on_each_member's_sign": {"agree": 5, "disagree": 0}, "on_each_pair's_order": {"agree": 9, "disagree": 0, "too_close_to_tell": 1}, "mean_difference": -4.4, "mean_absolute_difference_as_percent_of_the_mean_size": 2.3, "mean_absolute_difference_in_changes_between_members_as_percent_of_their_mean_size": 23.1}}}]}